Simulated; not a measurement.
{"formula": "Sr3MgGa3", "space_group": "Cmcm", "property": "orbital make-up of the electronic states", "method": {"name": "r²SCAN, with Löwdin's projections of the states", "program": "our DFT code", "known_error": "In our tests on 61 crystals, our DFT code and VASP agreed within 0.05 eV on a centre and 1 point on a share nine times in ten, but another choice of orbitals often changes a share by 10 to 60% of itself, and typically moves a centre by 0.1 eV, or by 0.3 for an early metal's d and 0.7 for a metal's p."}, "notes": ["Our DFT code projects the states on free atoms' orbitals, made orthogonal by Löwdin's method, and our own script averages over energy, so counts and shares are approximate.", "A shell's centre is the mean energy of the middle 80% of its filled states, over all its element's atoms, and its marks are the means around their 10% and 90% points. Its count includes its share of the bonds, so a formally empty shell has one too.", "Energies are from the Fermi level, and states are counted down to −17 eV. A shell may have gaps between its marks, so its centre is a mean and needn't be a level. Weight in a distant band can pull a mark far out, and the centre too.", "Densities of states are of both spins, and are converged to about 5%, except beside narrow peaks and in dips. Those at the Fermi level are averaged over about 0.1 eV, so beside a steep edge they take in its tail.", "The rest of the states lies in shells that aren't named, such as most elements' outer s, or in no orbital, as between the atoms. Most metals' empty p shells aren't projected on, so their neighbours' counts and shares take in part of that weight.", "The empty d shell of Sr is projected on for the shares, and not for the counts.", "The d shell of Sr is wide enough to take in part of the neighbours' states, so its weight at the Fermi level can be too high."], "caution": "The crystal's structure or ground state is in some doubt; see the notes after the results.", "values": {"filled_shells": {"Ga 4s": {"electrons_per_atom": 1.5, "centre_eV": -5.88, "lower_mark_eV": -7.5, "upper_mark_eV": -2.7}, "Ga 4p": {"electrons_per_atom": 3.0, "centre_eV": -1.52, "lower_mark_eV": -4.6, "upper_mark_eV": -0.3}}, "states_at_the_fermi_level_per_eV_per_atom": 0.64, "mean_states_per_eV_per_atom_in_ranges_from_the_fermi_level": {"−1.5 to 0 eV": 0.62, "−0.3 to 0 eV": 0.62, "0 to 0.3 eV": 0.77, "0 to 1.5 eV": 0.61}, "shares_at_the_fermi_level_percent": {"Ga 4p": 49, "Sr 4d": 39, "Ga 4s": 2, "the rest": 10}, "states_at_the_fermi_level_per_eV_per_atom_of_its_element": {"Sr 4d": 0.59, "Ga 4s": 0.035, "Ga 4p": 0.74}}, "structure": {"cell": {"a": 4.72, "b": 11.716, "c": 14.991}, "sites": [["Sr", "4c", 0, 0.0038, 0.25], ["Sr", "8f", 0, 0.2816, 0.6057], ["Mg", "4a", 0, 0, 0], ["Ga", "4c", 0, 0.3048, 0.25], ["Ga", "8f", 0, 0.4235, 0.0954]], "relaxed_in": "r²SCAN", "starting_structure": "a calculated one from the Alexandria database"}, "ground_state": {"method": "r²SCAN", "program": "our DFT code", "energy_above_hull_meV_per_atom": 73, "magnetic_order": "ferrimagnetic", "kind_of_order_is_decided_in_this_method": false}, "notes_on_the_results": {"notes": ["Within 1.5 eV of the Fermi level the density of states, per eV and atom and averaged over about 0.1 eV, is highest (0.80) at +0.30 eV. It stays above half of that from −2.08 to +0.88 eV, which reaches beyond those 1.5 eV. Within 1.5 eV of the Fermi level it is lowest (0.39) at +0.90 eV.", "The remaining notes are on the crystal's structure and ground state.", "DFT often gives a metal weak moments that the real one lacks, so this one's may not be real."]}, "run_times": {"this_property": ["Our DFT code, r²SCAN single point with density of states, 4 runs (14 atoms, 192 k-points, 1,125-point k-mesh for the density of states, spin-polarised): 2.1 to 4.0 min each on 16 vCPUs (AMD EPYC), summing to 11 min.", "Of these, the runs added for the analysis of the shells (methods run: r²SCAN) used 84 vCPU-minutes.", "Of these, the runs added for the analysis of the Fermi level (methods run: r²SCAN) used 99 vCPU-minutes.", "A calculation may also rest on runs that weren't added for it."]}}